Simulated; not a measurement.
{"material": "amorphous SiO₂/largely crystalline HfO₂ with an oxide layer of 50% Dy and 50% Ti", "family": "dipole layers between amorphous silica and largely crystalline hafnia", "design": {"dopant": "Dy", "codopant": "Ti", "share": 50}, "added_cations_1e14_per_cm2": {"Dy": 3.63, "Ti": 3.63}, "method": "Learned potentials made this structure. NEP89 quenched the two films, and PET-MAD relaxed them, and then, with every mass set to 25 u, melted the middle of the stack at 5000 K, held it at 3200 K for 4.5 ps, cooled it to 1400 K in 9 ps and then to 100 K, and relaxed it. r²SCAN in our DFT code at 500 eV (PAW, Γ point, dipole correction) then relaxed it for up to 12 steps, towards 0.12 eV/Å. Atoms tagged 0 stayed where the potentials put them, and those tagged 2 moved as one body. The undoped stacks' and crystalline oxides' values were calculated beforehand in our DFT code, with the same PAW files. A threshold shift is the vacuum step of a blank, which is the same stack with a layer of HfO₂, less this stack's. The learned potential is poor for open 4f shells, so it melted Y in place of Dy, and only the DFT relaxation tells the two apart. There Dy is trivalent, with its 4f electrons held in the core, so their levels are left out of the gap.", "check_against_measurements": "This method missed its check: for six elements, differences between mean shifts were 0.32 V off, where 0.25 was allowed and predicting no change gives 0.44. That supports a large change's direction, and not its size. The other quantities are unchecked. Measured with Dy alone, in other stacks: about −0.25 V from a 1 nm cap, of which an unknown share reached the interface (Van Elshocht et al., Journal of Vacuum Science and Technology B 27, 209, 2009). Measured with Ti alone, in other stacks: about +0.25 V for 1 nm of its oxide (Maeng et al., Applied Physics Letters 96, 082905, 2010).", "limits": "There is no silicon channel, gate metal or fixed charge, and the layer was put at the interface by hand. The potentials have no explicit long-range electrostatics. PET-MAD's energies favour large dipoles more than r²SCAN's do, so it probably exaggerates differences between layers. The slab's free faces can set its gap. The melt's height is fixed by an assumed volume for each oxide, which the added thickness mostly repeats.", "note": "This is one small glass. Its step scatters from glass to glass by 0.6 to 1.2 V, depending on the layer, so only the mean of many is a prediction. A state's shares are as our DFT code divides it among the atoms, and another division would give other shares.", "caution": "Some of these results are doubtful; see the notes after them.", "zero_of_the_shifts": "The blank only adds HfO₂ to HfO₂, which should shift nothing, yet its vacuum step lies 0.26 ± 0.05 V from that of the stack with no layer, for an unknown cause. So the zero of these shifts is unsure by about that much, and those from the blank were mostly more negative than the measured ones. This layer's mean shift is negative from the blank and positive from the stack with no layer, so the calculation doesn't show which way it moves a threshold.", "threshold_shift_of_all_cells_V": {"mean": -0.219, "standard_error": 0.068, "cells": 127, "mean_from_the_stack_with_no_layer": 0.053}, "r2SCAN": {"vacuum_step_hafnia_less_silica_eV": -2.942, "slab_gap_eV": 2.803, "highest_filled_state_shares": {"Si": 0.03, "O": 0.96, "Hf": 0.0, "Dy": 0.01, "Ti": 0.0}, "lowest_empty_state_shares": {"Si": 0.01, "O": 0.22, "Hf": 0.05, "Dy": 0.0, "Ti": 0.72}, "threshold_shift_V": 1.538, "largest_force_left_eV_per_angstrom": 0.089, "dopants": {"Dy": {"effective_coordination_number": 5.11, "oxygen_bond_angstrom": 2.252, "share_of_its_oxygens_on_Si": 0.69, "share_of_its_oxygens_on_Hf": 0.38}, "Ti": {"effective_coordination_number": 4.14, "oxygen_bond_angstrom": 1.861, "share_of_its_oxygens_on_Si": 0.33, "share_of_its_oxygens_on_Hf": 0.67}}, "Si_O_Si_bridges": 40, "oxygens_on_one_Si": 16, "O_O_bonds": 0}, "structure_from_the_learned_potentials": {"cell_angstrom": [10.5, 10.5, 29.0], "elements": "Si O Si O O Si Si O Si O O O O Si O Si O O O O Si O Si O O Si Si Si O O O O Si O O Si O O O Si O O O Si O Si O O O O O O O Si Si O O O O O O O Si Si Si O Si O O Si O O O Hf O O O Hf Hf O Hf O O O O O O O O O O Hf O O O Hf O O O Hf O O O O O Hf O O O Hf O Hf O Hf Hf O Hf O O O O O Hf Hf O Hf Hf O O O Hf O Hf Hf O O Hf O O O Hf O Hf Hf O O O O Dy O Dy O Ti O Ti O O O Ti Dy Dy O O O Ti O", "tags": "0000110001101111111110100001111010101101010011010100110011100000000011001221112122121221222111111121221122212212212212111222111122122112212221111111111111111111111111", "positions_angstrom": [[4.75, 7.036, 8.691], [2.42, 5.132, 5.945], [0.911, 1.338, 6.21], [9.968, 1.146, 5.441], [8.26, 0.884, 12.219], [7.332, 5.69, 9.373], [4.015, 5.354, 6.323], [6.361, 6.863, 8.901], [9.177, 10.267, 5.874], [0.104, 8.039, 10.204], [6.792, 1.057, 9.981], [8.077, 5.046, 8.044], [7.996, 6.286, 15.268], [3.066, 10.264, 9.798], [6.513, 4.808, 10.523], [9.56, 5.148, 10.817], [1.134, 6.241, 14.083], [4.205, 4.497, 19.495], [4.282, 0.665, 9.089], [1.636, 6.328, 8.928], [1.556, 4.766, 9.386], [4.184, 5.686, 7.932], [4.086, 8.072, 11.53], [8.884, 2.545, 8.156], [4.571, 6.675, 5.535], [6.017, 2.934, 6.298], [1.333, 4.062, 6.539], [6.796, 1.169, 11.616], [2.862, 7.614, 12.517], [3.171, 4.786, 16.221], [2.236, 9.039, 9.082], [9.097, 10.41, 7.514], [7.812, 4.737, 14.882], [2.568, 8.235, 5.554], [1.947, 0.713, 10.499], [8.727, 3.839, 7.182], [0.092, 10.157, 12.279], [8.699, 3.932, 11.485], [7.56, 3.459, 6.093], [3.177, 3.727, 14.953], [10.188, 4.301, 6.545], [6.331, 2.668, 11.974], [1.618, 2.688, 5.704], [0.97, 7.788, 8.907], [10.462, 4.474, 9.678], [0.493, 0.93, 11.198], [4.386, 8.223, 7.631], [0.554, 2.257, 12.08], [6.209, 0.022, 7.55], [9.88, 0.862, 9.973], [0.701, 8.116, 7.372], [10.209, 9.089, 5.354], [2.391, 4.448, 10.689], [7.128, 4.056, 11.859], [6.171, 10.5, 5.92], [0.667, 1.459, 7.81], [8.56, 6.278, 10.239], [7.122, 4.626, 13.405], [4.196, 7.158, 10.202], [5.818, 1.536, 5.458], [7.659, 10.104, 5.344], [1.819, 3.884, 8.06], [4.148, 8.184, 6.008], [5.887, 1.155, 8.659], [1.2, 8.951, 6.068], [4.926, 4.071, 5.905], [9.696, 1.158, 8.4], [5.078, 9.391, 5.418], [10.467, 5.79, 11.964], [6.028, 9.341, 13.304], [1.77, 10.483, 6.08], [5.759, 2.565, 7.868], [9.175, 9.457, 17.529], [4.356, 2.544, 23.232], [0.356, 9.548, 21.644], [6.767, 4.326, 19.981], [4.299, 0.871, 19.884], [5.22, 9.664, 19.55], [7.022, 7.794, 22.129], [1.817, 6.055, 18.122], [4.359, 6.043, 23.231], [3.213, 0.795, 23.654], [9.381, 0.802, 19.451], [5.655, 7.793, 23.601], [1.653, 3.126, 14.819], [0.358, 6.046, 21.643], [5.607, 9.547, 21.645], [6.744, 2.577, 18.228], [0.403, 4.294, 23.598], [8.132, 2.544, 21.84], [8.135, 6.045, 21.838], [2.686, 4.171, 18.107], [4.253, 7.574, 16.541], [6.8, 7.792, 20.009], [4.241, 2.724, 17.721], [5.477, 6.112, 19.61], [9.384, 4.151, 15.109], [1.335, 0.852, 20.038], [8.463, 4.295, 23.651], [0.269, 6.068, 19.494], [5.604, 2.546, 21.645], [3.215, 7.796, 23.653], [9.208, 1.17, 14.814], [1.521, 7.807, 19.956], [0.353, 2.544, 21.641], [9.608, 2.544, 23.228], [3.212, 4.295, 23.656], [3.998, 9.757, 17.762], [5.654, 4.294, 23.601], [9.611, 9.544, 23.232], [6.822, 0.519, 19.758], [9.607, 6.044, 23.228], [0.406, 0.796, 23.6], [7.95, 4.269, 18.211], [1.771, 4.295, 22.128], [2.885, 9.546, 21.841], [10.465, 2.412, 15.79], [5.607, 6.044, 21.644], [6.565, 9.14, 17.814], [9.491, 7.838, 19.73], [1.49, 4.226, 19.943], [8.465, 0.797, 23.656], [4.358, 9.545, 23.23], [7.021, 0.795, 22.13], [6.834, 6.043, 18.088], [0.114, 9.665, 19.6], [8.074, 7.721, 18.348], [9.48, 4.252, 19.499], [2.882, 2.546, 21.843], [2.885, 6.044, 21.841], [5.208, 2.587, 19.576], [5.655, 0.796, 23.603], [1.771, 0.794, 22.126], [2.648, 8.014, 18.01], [5.113, 9.376, 14.672], [8.133, 9.545, 21.847], [1.773, 7.795, 22.127], [4.247, 7.708, 19.388], [8.464, 7.792, 23.655], [0.405, 7.796, 23.599], [7.02, 4.295, 22.127], [9.443, 6.187, 17.774], [7.867, 0.719, 18.008], [0.166, 2.47, 19.437], [10.086, 8.796, 14.674], [1.156, 2.924, 17.675], [1.59, 7.957, 16.158], [4.382, 2.643, 15.093], [1.437, 4.166, 12.56], [5.801, 0.168, 12.401], [3.101, 6.751, 14.622], [6.313, 0.828, 16.475], [5.152, 9.162, 16.493], [6.941, 3.909, 16.056], [0.36, 9.491, 16.254], [5.437, 8.051, 12.469], [3.831, 9.572, 11.063], [9.133, 2.413, 17.492], [5.614, 2.488, 16.416], [10.13, 6.522, 15.504], [0.65, 7.886, 12.267], [3.393, 4.702, 13.69], [1.27, 9.482, 18.033], [0.921, 0.598, 15.961], [9.082, 10.415, 13.519], [7.602, 9.269, 13.682]]}, "structure_after_r2SCAN": {"cell_angstrom": [10.5, 10.5, 29.0], "elements": "Si O Si O O Si Si O Si O O O O Si O Si O O O O Si O Si O O Si Si Si O O O O Si O O Si O O O Si O O O Si O Si O O O O O O O Si Si O O O O O O O Si Si Si O Si O O Si O O O Hf O O O Hf Hf O Hf O O O O O O O O O O Hf O O O Hf O O O Hf O O O O O Hf O O O Hf O Hf O Hf Hf O Hf O O O O O Hf Hf O Hf Hf O O O Hf O Hf Hf O O Hf O O O Hf O Hf Hf O O O O Dy O Dy O Ti O Ti O O O Ti Dy Dy O O O Ti O", "tags": "0000110001101111111110100001111010101101010011010100110011100000000011001221112122121221222111111121221122212212212212111222111122122112212221111111111111111111111111", "positions_angstrom": [[4.75, 7.036, 8.691], [2.42, 5.132, 5.945], [0.911, 1.338, 6.21], [9.968, 1.146, 5.441], [8.328, 0.875, 12.263], [7.324, 5.675, 9.353], [4.015, 5.354, 6.323], [6.361, 6.863, 8.901], [9.177, 10.267, 5.874], [0.065, 7.937, 10.189], [6.905, 1.054, 9.905], [8.077, 5.046, 8.044], [8.373, 6.073, 15.072], [3.062, 10.297, 9.812], [6.477, 4.741, 10.434], [9.55, 5.132, 10.857], [1.561, 5.791, 13.923], [4.621, 4.245, 19.017], [4.309, 0.669, 9.137], [1.7, 6.362, 8.891], [1.636, 4.811, 9.357], [4.184, 5.686, 7.932], [4.1, 8.063, 11.446], [8.884, 2.545, 8.156], [4.571, 6.675, 5.535], [6.017, 2.934, 6.298], [1.333, 4.062, 6.539], [6.903, 1.129, 11.528], [2.931, 7.567, 12.453], [3.682, 4.501, 15.804], [2.184, 9.076, 9.142], [9.097, 10.41, 7.514], [8.141, 4.561, 14.587], [2.568, 8.235, 5.554], [1.976, 0.793, 10.514], [8.727, 3.839, 7.182], [0.141, 10.053, 12.173], [8.695, 3.815, 11.309], [7.56, 3.459, 6.093], [3.609, 3.463, 14.51], [10.188, 4.301, 6.545], [6.356, 2.586, 11.923], [1.618, 2.688, 5.704], [0.97, 7.788, 8.907], [10.57, 4.54, 9.778], [0.502, 0.904, 11.193], [4.386, 8.223, 7.631], [0.5, 2.14, 12.218], [6.209, 0.022, 7.55], [9.893, 0.866, 9.978], [0.701, 8.116, 7.372], [10.209, 9.089, 5.354], [2.519, 4.493, 10.626], [7.136, 3.976, 11.719], [6.171, 10.5, 5.92], [0.667, 1.459, 7.81], [8.521, 6.237, 10.286], [7.236, 4.604, 13.233], [4.12, 7.142, 10.148], [5.818, 1.536, 5.458], [7.659, 10.104, 5.344], [1.819, 3.884, 8.06], [4.148, 8.184, 6.008], [5.887, 1.155, 8.659], [1.2, 8.951, 6.068], [4.926, 4.071, 5.905], [9.696, 1.158, 8.4], [5.078, 9.391, 5.418], [10.366, 5.733, 12.11], [6.163, 9.192, 13.053], [1.77, 10.483, 6.08], [5.759, 2.565, 7.868], [9.59, 9.184, 17.133], [4.783, 2.292, 22.766], [0.782, 9.295, 21.178], [7.176, 4.072, 19.547], [4.741, 0.605, 19.461], [5.666, 9.406, 19.097], [7.449, 7.542, 21.663], [2.192, 5.789, 17.634], [4.785, 5.79, 22.765], [3.64, 0.542, 23.188], [9.791, 0.568, 18.973], [6.082, 7.54, 23.136], [2.076, 2.88, 14.474], [0.785, 5.794, 21.177], [6.033, 9.294, 21.179], [7.166, 2.309, 17.808], [0.83, 4.042, 23.132], [8.559, 2.292, 21.374], [8.561, 5.792, 21.372], [3.096, 3.904, 17.644], [4.622, 7.258, 16.192], [7.212, 7.546, 19.56], [4.628, 2.423, 17.297], [5.861, 5.863, 19.151], [9.701, 3.889, 14.689], [1.736, 0.603, 19.583], [8.889, 4.042, 23.185], [0.674, 5.788, 19.043], [6.03, 2.293, 21.179], [3.641, 7.543, 23.187], [9.387, 0.729, 14.914], [1.939, 7.554, 19.49], [0.78, 2.291, 21.175], [10.034, 2.291, 22.762], [3.638, 4.043, 23.19], [4.368, 9.493, 17.37], [6.08, 4.041, 23.135], [10.037, 9.291, 22.766], [7.269, 0.218, 19.239], [10.034, 5.791, 22.763], [0.833, 0.543, 23.135], [8.359, 4.02, 17.814], [2.198, 4.042, 21.662], [3.311, 9.293, 21.375], [10.863, 2.15, 15.375], [6.033, 5.791, 21.178], [6.958, 8.83, 17.336], [9.903, 7.574, 19.282], [1.924, 3.968, 19.482], [8.891, 0.544, 23.19], [4.785, 9.292, 22.764], [7.448, 0.542, 21.664], [7.228, 5.784, 17.665], [0.484, 9.423, 19.135], [8.464, 7.452, 17.904], [9.898, 3.992, 19.122], [3.308, 2.293, 21.377], [3.312, 5.791, 21.376], [5.626, 2.318, 19.117], [6.081, 0.544, 23.137], [2.197, 0.541, 21.66], [3.015, 7.775, 17.603], [5.211, 9.243, 14.378], [8.56, 9.292, 21.382], [2.2, 7.542, 21.661], [4.648, 7.455, 18.968], [8.891, 7.539, 23.189], [0.832, 7.543, 23.134], [7.447, 4.042, 21.661], [9.837, 5.871, 17.4], [8.32, 0.5, 17.452], [0.565, 2.216, 18.976], [10.369, 8.457, 14.338], [1.554, 2.664, 17.199], [1.965, 7.748, 15.74], [4.808, 2.371, 14.638], [1.541, 4.069, 12.436], [5.942, 0.022, 12.184], [3.514, 6.452, 14.296], [6.687, 0.574, 16.061], [5.49, 8.859, 16.118], [7.325, 3.671, 15.74], [0.753, 9.272, 15.817], [5.532, 7.917, 12.245], [3.809, 9.579, 11.08], [9.575, 2.236, 17.112], [5.997, 2.227, 15.992], [10.521, 6.256, 15.211], [0.739, 7.792, 12.198], [3.757, 4.451, 13.261], [1.66, 9.284, 17.585], [1.364, 0.349, 15.409], [9.163, 10.237, 13.389], [7.723, 9.048, 13.473]]}, "notes_on_the_results": {"known_limit": "Where our DFT code holds a lanthanide's 4f shell in the core, it uses pslibrary's PAW files with an added f projector. That projector was set by agreement with VASP, so a repeat in VASP isn't wholly independent. "}, "run_times": ["melt and quench of 2 cells with the learned potential PET-MAD, 64 runs (166 atoms): 2,446 to 5,198 s each on 4 vCPUs (AMD EPYC, Intel Xeon).", "r²SCAN relaxation in our DFT code, 127 runs (166 atoms): 114 to 1,018 s each on 16 vCPUs (AMD EPYC, Intel Xeon).", "HSE06 single point in our DFT code, 4 runs (166 atoms): 541 to 1,932 s each on 16 vCPUs (AMD EPYC, Intel Xeon)."]}